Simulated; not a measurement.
{"formula": "Na2Cr2O7", "space_group": "P-1", "property": "electric field gradients and quadrupole couplings", "method": {"name": "r²SCAN", "program": "dft", "known_error": "In our tests on 74 crystals, 83 quadrupole couplings of various elements lay typically 10% from the measured ones, and within 25% four times in five, though small ones can be far off."}, "notes": ["The gradients are for atoms at rest. Vzz is the tensor's principal value of largest size. A coupling is the size of eQVzz/h, for the isotope's tabulated quadrupole moment Q (Stone, IAEA, INDC(NDS)-0833, 2021). A site's number counts its element's sites in the structure's order.", "The remaining notes are on the crystal's structure and ground state.", "In a chromate or an alkali metal's vanadate, the gap in r²SCAN can be too wide, as four were by 15 to 23% in our tests."], "caution": "Some of these results are doubtful; see the notes after them.", "values": {"sites": {"Na1": {"Vzz_1e21_V_per_m2": -0.53, "asymmetry": 0.16, "Vzz_axis": "at 56° to its shortest bond (to O)", "isotope": "23Na", "quadrupole_coupling_size_MHz": 1.34, "highest_NQR_line_MHz": 0.673}, "Na2": {"Vzz_1e21_V_per_m2": 0.81, "asymmetry": 0.76, "Vzz_axis": "at 89° to its shortest bond (to O)", "isotope": "23Na", "quadrupole_coupling_size_MHz": 2.03, "highest_NQR_line_MHz": 1.11}, "Na3": {"Vzz_1e21_V_per_m2": 0.51, "asymmetry": 1.0, "isotope": "23Na", "quadrupole_coupling_size_MHz": 1.28, "highest_NQR_line_MHz": 0.739}, "Na4": {"Vzz_1e21_V_per_m2": -0.61, "asymmetry": 0.24, "Vzz_axis": "at 46° to its shortest bond (to O)", "isotope": "23Na", "quadrupole_coupling_size_MHz": 1.54, "highest_NQR_line_MHz": 0.777}, "Cr1": {"Vzz_1e21_V_per_m2": 2.93, "asymmetry": 0.22, "isotope": "53Cr", "quadrupole_coupling_size_MHz": 10.6, "highest_NQR_line_MHz": 5.35}, "Cr2": {"Vzz_1e21_V_per_m2": 4.82, "asymmetry": 0.13, "isotope": "53Cr", "quadrupole_coupling_size_MHz": 17.5, "highest_NQR_line_MHz": 8.77}, "Cr3": {"Vzz_1e21_V_per_m2": 4.86, "asymmetry": 0.2, "isotope": "53Cr", "quadrupole_coupling_size_MHz": 17.6, "highest_NQR_line_MHz": 8.88}, "Cr4": {"Vzz_1e21_V_per_m2": 3.09, "asymmetry": 0.26, "isotope": "53Cr", "quadrupole_coupling_size_MHz": 11.2, "highest_NQR_line_MHz": 5.68}, "O1": {"Vzz_1e21_V_per_m2": 6.22, "asymmetry": 0.44, "isotope": "17O", "quadrupole_coupling_size_MHz": 3.85, "highest_NQR_line_MHz": 1.11}, "O2": {"Vzz_1e21_V_per_m2": -5.05, "asymmetry": 0.63, "isotope": "17O", "quadrupole_coupling_size_MHz": 3.13, "highest_NQR_line_MHz": 0.879}, "O3": {"Vzz_1e21_V_per_m2": -4.67, "asymmetry": 0.57, "isotope": "17O", "quadrupole_coupling_size_MHz": 2.89, "highest_NQR_line_MHz": 0.821}, "O4": {"Vzz_1e21_V_per_m2": -4.54, "asymmetry": 0.72, "isotope": "17O", "quadrupole_coupling_size_MHz": 2.81, "highest_NQR_line_MHz": 0.779}, "O5": {"Vzz_1e21_V_per_m2": -4.16, "asymmetry": 0.75, "isotope": "17O", "quadrupole_coupling_size_MHz": 2.57, "highest_NQR_line_MHz": 0.709}, "O6": {"Vzz_1e21_V_per_m2": -4.91, "asymmetry": 0.52, "isotope": "17O", "quadrupole_coupling_size_MHz": 3.04, "highest_NQR_line_MHz": 0.87}, "O7": {"Vzz_1e21_V_per_m2": -4.5, "asymmetry": 0.55, "isotope": "17O", "quadrupole_coupling_size_MHz": 2.79, "highest_NQR_line_MHz": 0.794}, "O8": {"Vzz_1e21_V_per_m2": -5.0, "asymmetry": 0.7, "isotope": "17O", "quadrupole_coupling_size_MHz": 3.09, "highest_NQR_line_MHz": 0.86}, "O9": {"Vzz_1e21_V_per_m2": -4.65, "asymmetry": 0.73, "isotope": "17O", "quadrupole_coupling_size_MHz": 2.88, "highest_NQR_line_MHz": 0.797}, "O10": {"Vzz_1e21_V_per_m2": -4.6, "asymmetry": 0.7, "isotope": "17O", "quadrupole_coupling_size_MHz": 2.85, "highest_NQR_line_MHz": 0.792}, "O11": {"Vzz_1e21_V_per_m2": -4.38, "asymmetry": 0.66, "isotope": "17O", "quadrupole_coupling_size_MHz": 2.71, "highest_NQR_line_MHz": 0.76}, "O12": {"Vzz_1e21_V_per_m2": -4.93, "asymmetry": 0.7, "isotope": "17O", "quadrupole_coupling_size_MHz": 3.05, "highest_NQR_line_MHz": 0.849}, "O13": {"Vzz_1e21_V_per_m2": -4.76, "asymmetry": 0.7, "isotope": "17O", "quadrupole_coupling_size_MHz": 2.95, "highest_NQR_line_MHz": 0.819}, "O14": {"Vzz_1e21_V_per_m2": 6.28, "asymmetry": 0.49, "isotope": "17O", "quadrupole_coupling_size_MHz": 3.89, "highest_NQR_line_MHz": 1.12}}}, "structure": {"cell": {"a": 7.698, "b": 9.252, "c": 9.936, "alpha": 75.97, "beta": 70.97, "gamma": 70.38}, "sites": [["Na", "2i", 0.0254, 0.0982, 0.2382], ["Na", "2i", 0.033, 0.2663, 0.8547], ["Na", "2i", 0.4682, 0.7897, 0.3194], ["Na", "2i", 0.473, 0.3921, 0.2788], ["Cr", "2i", 0.1719, 0.5899, 0.5813], ["Cr", "2i", 0.2059, 0.1565, 0.4915], ["Cr", "2i", 0.2979, 0.3735, 0.0343], ["Cr", "2i", 0.3207, 0.9091, 0.9478], ["O", "2i", 0.0723, 0.3337, 0.4125], ["O", "2i", 0.0929, 0.1206, 0.6578], ["O", "2i", 0.1164, 0.311, 0.0603], ["O", "2i", 0.1442, 0.8637, 0.9327], ["O", "2i", 0.2062, 0.4154, 0.664], ["O", "2i", 0.2265, 0.0223, 0.4049], ["O", "2i", 0.2296, 0.6956, 0.6575], ["O", "2i", 0.2392, 0.5248, 0.1095], ["O", "2i", 0.2933, 0.914, 0.114], ["O", "2i", 0.3012, 0.5926, 0.4164], ["O", "2i", 0.3304, 0.0753, 0.8537], ["O", "2i", 0.3988, 0.4066, 0.8658], ["O", "2i", 0.4102, 0.1793, 0.4748], ["O", "2i", 0.4664, 0.2324, 0.1197]], "relaxed_in": "r²SCAN", "starting_structure": "a calculated one from the Materials Project"}, "ground_state": {"method": "r²SCAN", "program": "dft", "energy_above_hull_meV_per_atom": 0, "magnetic_order": "none"}, "notes_on_the_results": {"notes": ["Where the asymmetry is near 1, Vzz's sign and axis say little."]}, "run_times": {"this_property": ["r²SCAN single point with electric field gradients (44 atoms, 80 k-points): 43 s on 16 vCPUs (AMD EPYC)."]}}